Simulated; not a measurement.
{"step": "SiHN(C(CH3)(NCH(CH3)2))(CH(CH3)2)* → SiN(C(CH3)(NCH(CH3)2))(CH(CH3)2)* + H*", "face": "NiSi(010)", "about": "Part of a network of reactions for the thermal atomic layer deposition of NiSi on itself. The slab was cut from the crystal at rev-vdW-DF2's lattice (a = 5.156, b = 3.364, c = 5.600 Å), and is 6.7 Å thick, with its lowest 40% of atoms held and Ni and Si outermost. In rev-vdW-DF2 its surface energy is 16% above that of the lowest face that was tried, (111), at chemical potentials midway between those of the film's equilibria with its two neighbouring solids. In rev-vdW-DF2's tests of this slab with Cl, CO and an adatom, a finer k-mesh than the energies' moved an energy of adsorption by up to 0.01 eV (0.9%), a wider cell (where the site was the same) by 0.05 eV (3.9%), and more held layers by 0.03 eV (2.3%), where the percentages are of those energies' mean size. Large adsorbates in the wide cell also shift the top atoms sideways, by up to 0.5 Å, which those tests don't cover. ", "method": "Plane-wave PAW DFT in our DFT code. rev-vdW-DF2 made the structures and vibrations, from starts that learned potentials proposed, and r²SCAN+rVV10, optB88-vdW and RPBE are single points on those structures. optB88-vdW is close kin to rev-vdW-DF2, so their agreement shows little, and RPBE has no dispersion, so it binds large fragments too weakly. A star marks what is adsorbed. Each fragment is alone in its cell on a clean face, where a film that grows is crowded and rough. Energies are electronic, with no zero-point energy unless they say so. The slab is Ni60Si60, with its lowest 48 atoms held, in a cell of 1.73 nm² by 25 Å, with a dipole correction. Its k-mesh is 2×2 shifted for structures and 3×3 shifted for energies, which are extrapolated from a Gaussian smearing of 0.2 eV. Each energy had a search for lower electronic states. rev-vdW-DF2's also tested for a magnet, and the other methods have spin only where it found one. Wavenumbers are with the slab held still, so by the reduced mass the stretch of a bond to one of its atoms is too low, by up to about half where that atom is much the lighter. Reactants and products are each at their lowest found, and apart, from runs that aren't among those timed here. Atoms count as bonded within 1.22 times the sum of their covalent radii plus 0.1 Å, and hollows of different stacking aren't told apart.", "search": "The learned potential PET-MAD began 18 scans and 40 guesses with the bonds half made, and refined the lowest, which it also tried at 24 other places. Another learned potential climbed from 32 copies of the lowest tops. DFT tried 4 of the lowest paths, and a lower one may exist. Moves between sites and conformers are taken to be faster than the step. One calculator jumped between all these structures, which is the likely cause of any warning on its trajectory's energy.", "known_errors": ["Against 15 barriers of small molecules on Ru, Rh, Ir and NiAl, derived from measurements (three are those of functionals that match molecular beams, one of them RPBE), the mean absolute error was 0.41 eV (46% of the mean size) in rev-vdW-DF2, 0.50 (55%) in r²SCAN+rVV10, 0.35 (39%) in optB88-vdW and 0.16 (18%) in RPBE. On average rev-vdW-DF2 put the 7 from the gas 0.56 eV (77%) too low, the 5 splittings on the surface 0.29 eV (31%) too low and the 3 recombinations 0.28 eV (22%) too high. In rev-vdW-DF2, 29 differences between them of over 0.2 eV (0.87 on average) were 58% off, and 86% had the right sign. So rev-vdW-DF2 missed our pass mark (0.2 eV and 25%, with differences under 50% off and 85% right in sign). RPBE met it. Trends between faces are barely tested. No measured case had a halogen, a precursor or a large ligand, or was on Mo or a silicide.", "A random 162 steps were searched again on PET-MAD alone, about three times as hard and from another seed. In rev-vdW-DF2 its top was over 0.1 eV lower (about 14% of a typical barrier) in 24, and that much higher in 11. Only 10 of the lower ones were converged saddles that lead to the products, and those were at most 0.5 eV lower.", "As a test of the program alone, VASP made r²SCAN+rVV10 single points on the same structures for 1099 steps of smaller fragments without spin. Its barriers differed from our DFT code's by a mean 0.004 eV (0.6% of their mean size), and by at most 0.03."], "outcome": "The top is a saddle that was converged on DFT's forces, with a negative curvature along its mode. DFT relaxations from its two sides gave the structures before and after it. Those could stop at 0.05 eV/Å, so either may be a shelf and no true minimum.", "top_above_the_reactants_eV": {"rev-vdW-DF2": 0.62, "r²SCAN+rVV10": 0.59, "optB88-vdW": 0.63}, "reaction_energy_eV": {"rev-vdW-DF2": -0.54, "r²SCAN+rVV10": -0.66, "optB88-vdW": -0.41, "signs": "agree"}, "rates": {"about": "By transition-state theory, at kT/h over the highest in free energy of the top and the two sides, with no tunnelling, diffusion or count of equivalent paths. Where two fragments meet, a constant is per site, and is to be multiplied by both coverages. The adsorbate's atoms vibrate harmonically on a rigid slab, with imaginary modes and those under 50 cm⁻¹ raised to that, which understates the entropy of what is loosely bound.", "°C": [200, 300, 400], "forward": {"rev-vdW-DF2_zero_point_change_to_the_top_eV": -0.13, "rev-vdW-DF2_prefactor_over_the_top_at_300_°C_per_s": "1.1e+13", "log10_rate_constant_per_s": {"rev-vdW-DF2": [7.7, 8.7, 9.4], "r²SCAN+rVV10": [8.1, 9.0, 9.6], "optB88-vdW": [7.6, 8.6, 9.3], "RPBE": [4.0, 5.6, 6.8], "range": [4.1, 3.4, 2.8], "range_without_RPBE": [0.5, 0.4, 0.3]}}, "backward": {"rev-vdW-DF2_zero_point_change_to_the_top_eV": -0.15, "rev-vdW-DF2_prefactor_over_the_top_at_300_°C_per_s": "2.3e+12", "log10_rate_constant_per_s": {"rev-vdW-DF2": [1.7, 3.6, 4.9], "r²SCAN+rVV10": [0.7, 2.8, 4.2], "optB88-vdW": [2.9, 4.6, 5.8], "RPBE": [-8.0, -4.4, -1.9], "range": [10.9, 9.0, 7.7], "range_without_RPBE": [2.2, 1.8, 1.6]}}}, "in_rev-vdW-DF2": {"apart": {"SiHN(C(CH3)(NCH(CH3)2))(CH(CH3)2)*": "C to 1 Si; N to 1 Si; Si to 2 Ni", "SiN(C(CH3)(NCH(CH3)2))(CH(CH3)2)*": "N to 1 Si; Si to 2 Ni and 4 Si", "H*": "H to 1 Si"}, "along_the_path": {"before": {"eV_against_the_top_on_the_structures_mesh": -0.47, "parting_Si18–H19_Å": 1.5, "bonded": "C to 1 Si; N to 1 Si; Si to 2 Ni and 1 Si"}, "top": {"eV_against_the_top_on_the_structures_mesh": 0.0, "parting_Si18–H19_Å": 1.89, "bonded": "C to 1 Si; N to 1 Si; Si to 2 Ni and 2 Si; H to 1 Si"}, "after": {"eV_against_the_top_on_the_structures_mesh": -0.33, "parting_Si18–H19_Å": 3.13, "bonded": "C to 1 Si; N to 1 Si; N to 1 Ni; Si to 2 Ni; H to 1 Si"}}, "at_the_top": {"bonds_to_the_slab_Å": {"C5–Si(s)": [2.01], "N6–Si(s)": [1.77], "Si18–Ni(s)": [2.22, 2.35], "Si18–Si(s)": [2.83, 2.85], "H19–Si(s)": [1.67]}, "own_bonds_Å": {"C1–C5": 1.53, "C5–N6": 1.48, "N6–C7": 1.5, "C7–C9": 1.53, "C7–C13": 1.53, "C5–N17": 1.51, "N17–Si18": 1.75, "Si18–H19": 1.89, "N17–C20": 1.48, "C20–C22": 1.53, "C20–C26": 1.53}, "bader_charge_e": -1.33, "bader_charges_e": {"C1": 0.02, "C5": 0.07, "N6": -1.37, "C7": 0.33, "C9": 0.01, "C13": 0.01, "N17": -1.36, "Si18": 1.18, "C20": 0.35, "C22": 0.02, "C26": 0.01}, "work_function_eV": {"clean": 5.02, "with_it": 4.18}, "d_band_centre_of_the_bonded_atoms_when_clean_eV": -1.76, "largest_move_of_a_slab_atom_Å": 0.28, "wavenumbers_cm-1": "412i 51 52 69 97 107 141 154 167 177 194 202 238 240 245 260 266 273 298 301 326 366 389 420 440 471 520 535 606 664 683 792 832 859 868 885 894 911 915 944 967 1020 1055 1066 1096 1102 1112 1128 1148 1166 1276 1284 1291 1300 1333 1340 1345 1354 1355 1365 1404 1414 1420 1424 1428 1430 1435 1438 1443 1448 2854 2861 2922 2924 2928 2961 2966 2981 2982 2987 2989 3004 3010 3015 3019 3020 3026", "structure_Å": "C1 0.00 0.00 2.83; H2 -0.48 0.93 2.49; H3 1.09 0.15 2.82; H4 -0.30 -0.17 3.88; C5 -0.36 -1.17 1.91; N6 -1.82 -1.34 1.73; C7 -2.71 -1.11 2.91; H8 -2.07 -1.14 3.80; C9 -3.74 -2.23 3.06; H10 -4.32 -2.10 3.99; H11 -3.27 -3.22 3.06; H12 -4.47 -2.22 2.22; C13 -3.40 0.26 2.93; H14 -3.95 0.39 3.87; H15 -2.69 1.08 2.81; H16 -4.15 0.33 2.11; N17 0.34 -2.42 2.40; Si18 1.78 -2.95 1.56; H19 1.99 -4.83 1.49; C20 -0.06 -3.03 3.69; H21 -0.89 -2.44 4.10; C22 1.09 -2.99 4.70; H23 1.44 -1.97 4.86; H24 1.94 -3.59 4.34; H25 0.77 -3.42 5.66; C26 -0.57 -4.46 3.48; H27 0.24 -5.12 3.13; H28 -1.37 -4.49 2.72; H29 -0.96 -4.88 4.42; Si(s) 0.42 -0.94 0.07; Si(s) -2.59 -1.43 0.13; Si(s) 1.38 -5.27 0.00; Ni(s) 2.65 -1.76 -0.09; Ni(s) 0.46 -3.19 -0.37"}}, "notes": ["Whatever has over nine atoms other than H is in a wider cell than the rest. Each energy is taken against its own cell's clean slab."], "doubts": ["Some of these results are doubtful; see the notes after them."], "notes_on_the_results": {"doubts": ["SiN(C(CH3)(NCH(CH3)2))(CH(CH3)2)* moves distant atoms of the slab by up to 0.48 Å, so its energy may include a change of the face itself."]}, "run_times": ["a search for a fragment's poses with the learned potential PET-MAD (149 atoms): 1,387 s on 16 vCPUs (Intel Xeon).", "a search for a step's saddles with the learned potential PET-MAD (149 atoms): 2,579 s on 16 vCPUs (AMD EPYC).", "rev-vdW-DF2 search for a saddle and its ends in our DFT code, with the learned potential PET-MAD choosing the steps, 2 runs (149 atoms): 719 to 4,151 s each on 16 vCPUs (AMD EPYC, Intel Xeon).", "rev-vdW-DF2 relaxation of a slab in our DFT code (120 atoms): 128 s on 16 vCPUs (Intel Xeon).", "rev-vdW-DF2 single point on a slab in our DFT code, with a search for lower electronic states, 3 runs (120 to 149 atoms): 95 to 746 s each on 16 vCPUs (AMD EPYC, Intel Xeon).", "r²SCAN+rVV10 single point on a slab in our DFT code, with a search for lower electronic states, 2 runs (120 to 149 atoms): 312 to 472 s each on 16 vCPUs (AMD EPYC, Intel Xeon).", "optB88-vdW single point on a slab in our DFT code, with a search for lower electronic states, 2 runs (120 to 149 atoms): 124 to 135 s each on 16 vCPUs (AMD EPYC).", "RPBE single point on a slab in our DFT code, with a search for lower electronic states, 2 runs (120 to 149 atoms): 93 to 119 s each on 16 vCPUs (AMD EPYC, Intel Xeon).", "searches for saddles and their ends with a learned potential, and not DFT (149 atoms): 40 s on one shared H100.", "rev-vdW-DF2 force constants of an adsorbate by finite differences in our DFT code, 5 runs (149 atoms): 1,129 to 2,293 s each on 16 vCPUs (AMD EPYC, Intel Xeon)."]}